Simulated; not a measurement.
{"formula": "Li2GeO3", "space_group": "Cmc2_1", "property": "relaxed structure and ground state", "method": {"name": "BEEF-vdW", "program": "VASP 6.6.1", "in_general": "The crystal is relaxed with density functional theory in VASP, a plane-wave PAW code, using BEEF-vdW, a nonlocal van der Waals functional that was trained on molecules, solids and surfaces, with spin. DFT starts from a learned potential's guess (PET-MAD or PET-OMat) where that lies near the starting structure, and from the starting structure too where the guess goes far. A few collinear magnetic orders are tried wherever a moment survives, and the relaxation keeps the starting symmetry unless such an order lowers it. All this is at 0 K, for perfectly ordered crystals, without zero-point energy, spin–orbit coupling or a Hubbard U. VASP gives the energies, forces and stresses, and our own optimiser moves the atoms and the cell, with the stress corrected for the finite cutoff."}, "structure": {"cell": {"a": 9.692, "b": 5.535, "c": 4.956}, "sites": [["Li", "8b", 0.175, 0.1566, 0], ["Ge", "4a", 0, 0.3216, 0.4877], ["O", "4a", 0, 0.3644, 0.8578], ["O", "8b", 0.1535, 0.1822, 0.3949]], "relaxed_in": "BEEF-vdW", "starting_structure": "a measured one from the Crystallography Open Database", "before_relaxation": {"space_group": "Cmc2_1", "cell": {"a": 9.634, "b": 5.481, "c": 4.843}, "sites": [["Li", "8b", 0.1758, 0.156, 0], ["Ge", "4a", 0, 0.3218, 0.4847], ["O", "4a", 0, 0.3685, 0.855], ["O", "8b", 0.1522, 0.1827, 0.3933]]}}, "values": {"volume_Å3_per_atom": 11.08, "density_g_per_cm3": 3.36, "formation_energy_eV_per_atom": -2.008, "band_gap_eV": 3.71, "least_direct_gap_eV": 3.82, "magnetic_order": "none"}, "measured": ["Measured at an unlisted temperature: a = 9.634 Å, b = 5.481 Å and c = 4.843 Å (Zeitschrift für Kristallographie 154, 77, 1981; COD 8103600). The relaxed volume is 4.0% larger. In the measured cell, the relaxed fractional coordinates put every atom within 0.03 Å of its measured place."], "notes_on_the_results": {"notes": ["Relaxed Li₂GeO₃: space group Cmc2_1, 12 atoms in the primitive cell, 11.08 Å³ per atom, 3.36 g/cm³", "Neighbours: Li has 4 O (2 at 1.96, 1 at 1.97 and 1 at 2.17 Å) [LiO₄ tetrahedron, uneven bonds, angles 102 to 117°]. Ge has 4 O (2 at 1.74 and 2 at 1.85 Å) [GeO₄ tetrahedron, angles 103 to 118°]. O1 has 2 Ge at 1.85 Å (118° apart) and 2 Li at 2.17 Å. O2 has 1 Ge at 1.74 Å and 3 Li (2 at 1.96 and 1 at 1.97 Å). The shortest Li–Li distance is 3.02 Å, Li–Ge 3.09 Å and Ge–Ge 3.17 Å.", "Formation energy: −2.008 eV per atom, from bcc Li (space group Im-3m), Ge (space group Fd-3m) and O₂ molecules.", "Magnetism: no moments survive from a start with parallel spins.", "Band gap (BEEF-vdW): 3.71 eV, indirect, from the zone-boundary point k = (0, 0, 0.5) to Γ. The least direct gap is 3.82 eV, at Γ. Here k is in the reciprocal axes of the conventional cell."]}, "run_times": {"this_calculation": ["VASP, BEEF-vdW single point, 2 runs (12 atoms): 47 s (36 k-points, spin-polarised, light settings) and 47 s (144 k-points) on 16 vCPUs (AMD EPYC).", "The learned potential PET-OMat, finite-difference Hessian to precondition DFT's relaxation (12 atoms): 11 s on 4 vCPUs (AMD EPYC).", "VASP, BEEF-vdW relaxation (12 atoms, 36 k-points, 3 steps): 1.9 min on 16 vCPUs (AMD EPYC).", "VASP, BEEF-vdW single point with band energies (12 atoms, 72 k-points, bands at 93 k-points): 2.2 min on 16 vCPUs (AMD EPYC).", "Together these used 91 vCPU-minutes."]}}